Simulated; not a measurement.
{"formula": "Mn3SnCl8", "space_group": "R-3m", "property": "electric field gradients and quadrupole couplings", "method": {"name": "r²SCAN+U+rVV10 (U = 1.7 eV on Mn)", "program": "dft", "known_error": "In our tests on 74 crystals, none a known magnet or with a U, 83 quadrupole couplings lay typically 10% from the measured ones, but small ones can be far off, and in four salts with nearly degenerate d orbitals Fe's Mössbauer splittings were mostly 1.6 to 3 times too large."}, "notes": ["The gradients are for atoms at rest. Vzz is the tensor's principal value of largest size. A coupling is the size of eQVzz/h, for the isotope's tabulated quadrupole moment Q (Stone, IAEA, INDC(NDS)-0833, 2021). A site's number counts its element's sites in the structure's order.", "Spin–orbit coupling is left out, which can move the gradients at and beside Sn. In our tests it moved some heavy elements' by next to nothing, and Bi's in Bi₂Se₃ by over half.", "The gradients are those of the magnetic state, whose order, uneven filling of the orbitals or slight distortion can give a site a gradient or an asymmetry that the structure's symmetry forbids. Where it makes a site's atoms differ, the largest is given. An NQR line leaves out the hyperfine field of that order, which would split it.", "The remaining notes are on the crystal's structure and ground state.", "In our tests on five chlorides and bromides, the gap in r²SCAN with a U was up to 1.5 eV too narrow.", "r²SCAN+U+rVV10 can choose the wrong magnetic order, or give one to a crystal that really has none."], "caution": "The crystal's structure or ground state is in some doubt; see the notes after the results.", "structure": {"cell": {"a": 7.689, "c": 17.307}, "sites": [["Mn", "9d", 0.5, 0, 0.5], ["Sn", "3b", 0, 0, 0.5], ["Cl", "6c", 0, 0, 0.2467], ["Cl", "18h", 0.1521, 0.8479, 0.0856]], "relaxed_in": "r²SCAN+U+rVV10 (U = 1.7 eV on Mn)", "starting_structure": "a calculated one from the Alexandria database"}, "values": {"sites": {"Mn": {"Vzz_1e21_V_per_m2": 1.85, "asymmetry": 0.69, "isotope": "55Mn", "quadrupole_coupling_size_MHz": 14.8, "highest_NQR_line_MHz": 4.11}, "Sn": {"Vzz_1e21_V_per_m2": 4.02, "asymmetry": 0.0}, "Cl1": {"Vzz_1e21_V_per_m2": -3.96, "asymmetry": 0.0, "Vzz_axis": "along c", "isotope": "35Cl", "quadrupole_coupling_size_MHz": 7.81, "highest_NQR_line_MHz": 3.91}, "Cl2": {"Vzz_1e21_V_per_m2": 2.8, "asymmetry": 0.63, "Vzz_axis": "at right angles to c", "isotope": "35Cl", "quadrupole_coupling_size_MHz": 5.54, "highest_NQR_line_MHz": 2.94}}}, "ground_state": {"method": "r²SCAN+U+rVV10", "program": "dft", "energy_above_hull_meV_per_atom": 47, "magnetic_order": "antiferromagnetic", "kind_of_order_is_decided_in_this_method": false}, "notes_on_the_results": {"notes": ["By Löwdin's projections, Cl1's p orbital along the axis of Vzz holds 1.91 electrons, and the two across it 1.87 each on average; Cl2's p orbital along the axis of Vzz holds 1.85 electrons, and the two across it 1.85 each on average. These counts move charge from anions to cations, so they compare only between sites with like neighbours, and to about 0.03 electron. In our tests an imbalance of under 0.2 electron followed the gradient poorly.", "The remaining notes are on the crystal's structure and ground state.", "The crystal's relaxation began in space group C2/m with 12 atoms in the primitive cell, and ended within 0.03 Å of the higher symmetry of space group R-3m.", "The magnetic order is undecided, since the lowest states are too close to rank with confidence.", "The gap depends on the order: in r²SCAN+U+rVV10 and on the same k-points, another state, with a net moment of 15.0 μB per formula unit, has a gap that is 0.10 eV narrower."]}, "run_times": {"this_property": ["r²SCAN+U+rVV10 single point with electric field gradients (24 atoms, 72 k-points, spin-polarised): 53 s on 16 vCPUs (Intel Xeon).", "r²SCAN+U+rVV10 single point (24 atoms, 72 k-points, spin-polarised): 61 s on 16 vCPUs (Intel Xeon).", "Together these used 30 vCPU-minutes."]}}